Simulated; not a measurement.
{"formula": "Mn3SnO6", "space_group": "Pc", "property": "orbital make-up of the electronic states", "method": {"name": "r²SCAN+U (U = 1.7 eV on Mn), with Löwdin's projections of the states", "program": "our DFT code", "known_error": "In our tests on eleven compounds of Cr to Ni, VASP's U, which acts on other orbitals than our DFT code's, gave the d states 1 to 9 points more of the valence edge, in one made the lowest empty state another band's, and moved the d states' centre up by up to 0.4 eV and the anion's p down by up to 0.6 in the five where those were compared, while another choice of orbitals often changes a share by 10 to 60% of itself."}, "notes": ["Our DFT code projects the states on free atoms' orbitals, made orthogonal by Löwdin's method, and our own script averages over energy, so counts and shares are approximate.", "A shell's centre is the mean energy of the middle 80% of its filled states, over all its element's atoms, and its marks are the means around their 10% and 90% points. Its count includes its share of the bonds, so a formally empty shell has one too.", "What a shell has below the lowest energy that is counted, as in the 2s bands of N, O and F, is left out, so its count can be short.", "Energies are from the valence-band top, and states are counted down to −12 eV, or −17 for Sn 5s. A shell may have gaps between its marks, so its centre is a mean and needn't be a level. Weight in a distant band can pull a mark far out, and the centre too.", "The U lowers the filled states of the shell that it acts on and raises the empty ones, so these figures depend on its size.", "The shares of the highest filled and the lowest empty state are means over any states that are degenerate with them. Those within 0.3 eV can differ, since a flatter band nearby can outweigh that state.", "The rest of the states lies in shells that aren't named, such as most elements' outer s, or in no orbital, as between the atoms. Most metals' empty p shells aren't projected on, so their neighbours' counts and shares take in part of that weight.", "These states are calculated without spin–orbit coupling, which would split Sn 5p.", "The remaining notes are on the crystal's structure and ground state.", "In our tests on oxides, the gap in r²SCAN with a U missed measured ones by 0.5 eV on average, and was about as often too wide as too narrow.", "r²SCAN+U can choose the wrong magnetic order, or give one to a crystal that really has none.", "With a U, an order of the d orbitals can distort a crystal far more than it really does."], "caution": "The crystal's structure or ground state is in some doubt; see the notes after the results.", "values": {"filled_shells": {"Mn 3d": {"electrons_per_atom": 5.0, "centre_eV": -3.43, "lower_mark_eV": -5.9, "upper_mark_eV": -1.0}, "Sn 5s": {"electrons_per_atom": 0.6, "centre_eV": -7.6, "lower_mark_eV": -8.1, "upper_mark_eV": -4.3}, "Sn 5p": {"electrons_per_atom": 0.9, "centre_eV": -5.23, "lower_mark_eV": -6.5, "upper_mark_eV": -2.6}, "O 2p": {"electrons_per_atom": 5.1, "centre_eV": -3.69, "lower_mark_eV": -6.3, "upper_mark_eV": -1.4}}, "shares_within_0.3_eV_of_the_valence_band_top_percent": {"Mn 3d": 50, "O 2p": 46, "Sn 5p": 1, "the rest": 4}, "shares_within_0.3_eV_of_the_conduction_band_bottom_percent": {"Mn 3d": 53, "O 2p": 36, "Sn 5s": 2, "Sn 5p": 1, "the rest": 8}, "shares_of_the_highest_filled_state_percent": {"O 2p": 48, "Mn 3d": 48, "Sn 5p": 1, "the rest": 4}, "shares_of_the_lowest_empty_state_percent": {"Mn 3d": 55, "O 2p": 32, "Sn 5s": 2, "Sn 5p": 1, "the rest": 9}}, "structure": {"cell": {"a": 5.076, "b": 5.232, "c": 9.574, "beta": 120.86}, "sites": [["Mn", "2a", 0, 0.1839, 0], ["Mn", "2a", 0.209, 0.2457, 0.718], ["Mn", "2a", 0.4184, 0.3036, 0.4525], ["Sn", "2a", 0.7062, 0.2587, 0.2128], ["O", "2a", 0.0905, 0.0678, 0.2612], ["O", "2a", 0.3059, 0.4593, 0.1356], ["O", "2a", 0.3813, 0.0362, 0.607], ["O", "2a", 0.6389, 0.3395, 0.9802], ["O", "2a", 0.7831, 0.1407, 0.435], ["O", "2a", 0.9907, 0.4249, 0.8025]], "relaxed_in": "r²SCAN+U (U = 1.7 eV on Mn)", "starting_structure": "a calculated one from the Alexandria database"}, "ground_state": {"method": "r²SCAN+U", "program": "our DFT code", "energy_above_hull_meV_per_atom": 87, "magnetic_order": "antiferromagnetic"}, "notes_on_the_results": {"notes": ["The remaining notes are on the crystal's structure and ground state.", "The crystal's relaxation began in space group P2_1/c with 20 atoms in the primitive cell, and didn't keep that symmetry.", "Against the structure on which the magnetic orders were first compared, the lowest one's relaxation shifts atoms by up to 0.18 Å.", "The electrons with a U may settle in several states, and this is the lowest that a search found in this cell."]}, "run_times": {"this_property": ["Our DFT code, r²SCAN+U single point with density of states (20 atoms, 144 k-points, 847-point k-mesh for the density of states, spin-polarised): 5.7 min on 16 vCPUs (AMD EPYC)."]}}